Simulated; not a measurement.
{"series": "On fluorinated bixbyite In₂O₃(111), with 3.4 F per nm², MCl₃ hands one Cl to one In atom, and leaves with one of the surface's halogen atoms", "what_changes": "the central atom M", "about": "These values are gathered from the members' own records, and the series may have further members that aren't given here. A pair of members is compared in the methods that have both. The methods disagree on it if two put it in opposite orders, each by more than any stated margin, and it's otherwise too close to tell if one is within that margin. Signs are counted likewise. A percentage is null where the mean size is within the margin. Agreement between methods doesn't show that they're right.", "quantities": [{"quantity": "the barrier from the lowest earlier minimum on the surface to the saddle, in eV", "methods_and_checks": ["A model of a step in thermal atomic layer etching. Materials and reagents are varied systematically, so this pair needn't be a known or workable etch. A star marks what is bound to the surface. Each gas is the one written molecule, though some would condense or form dimers, as those of Al and Ga do strongly. Plane-wave PAW DFT on slabs in the DFT code, with no zero-point terms. A learned potential proposed the structures, r²SCAN+rVV10 converged them, and any other method is a single point on those. This sort missed our check against the temperatures at which chlorosilanes begin to exchange Cl for F on fluoride powders, which tests only an order. Over 14 cases, the path's highest point over the free reagent in r²SCAN+rVV10 put 16 of 22 like pairs (73%) in the measured order, where the mark was 75% and chance gives 50%. No other reagent or sort of surface was tested. Si(CH₃)₄, which doesn't react, lay above SiCl₄ on 5 of the 5 fluorides that have both values, where the mark was 5 of 6. No single step's measured barrier was found. RPBE has no dispersion term, so can put a state that dispersion binds, as it does a large adsorbed molecule, far too high. The methods' agreement is therefore also counted without it. A search with twice the effort and another seed led DFT to a highest saddle or a product over 0.1 eV lower in 8 of 28 repeated cases (by up to 1.19 eV), and to another sort of outcome in 3. On bare oxides alone, it found a lower one in 4 of 7. "], "members": [{"member": "Al", "note": "F* + AlCl₃ → Cl* + AlFCl₂. Al goes to a bridging F of the same In atom. The Al–F bond is already made at the path's start, and its forming may have a barrier. In r²SCAN+rVV10 this path's own products lie 0.5 eV above the saddle. No path was converged up to one of its minima, so a higher saddle may lie there. Its own record lists a doubt. It counts from the gas bound at another site. Its saddle is very loose, or another motion's.", "r²SCAN+rVV10": 1.68, "HSE06-D3(BJ)": 1.65, "rev-vdW-DF2": 1.5, "RPBE": 1.4, "ωB97M-V": 1.66}, {"member": "B", "note": "F* + BCl₃ → Cl* + BFCl₂. B goes to a bridging F of the same In atom. No path was converged up to one of its minima, so a higher saddle may lie there. In r²SCAN+rVV10 another proposed path, which wasn't followed, has a saddle 1.1 eV lower. Its own record lists a doubt. It counts from the gas bound at another site.", "r²SCAN+rVV10": 1.89, "HSE06-D3(BJ)": 1.9, "rev-vdW-DF2": 1.68, "RPBE": 1.5, "ωB97M-V": 1.88}, {"member": "Ga", "note": "F* + GaCl₃ → Cl* + GaFCl₂. Ga goes to a bridging F that isn't bonded to that In atom. The Ga–F bond is already made at the path's start, and its forming may have a barrier. In r²SCAN+rVV10 this path's own products lie 0.9 eV above the saddle. Its own record lists a doubt.", "HSE06-D3(BJ)": 1.22, "rev-vdW-DF2": 1.32, "RPBE": 1.54, "ωB97M-V": 1.28}]}, {"quantity": "the largest rise on the whole way from the reactants to the products, any desorption included, in eV", "methods_and_checks": ["A model of a step in thermal atomic layer etching. Materials and reagents are varied systematically, so this pair needn't be a known or workable etch. A star marks what is bound to the surface. Each gas is the one written molecule, though some would condense or form dimers, as those of Al and Ga do strongly. Plane-wave PAW DFT on slabs in the DFT code, with no zero-point terms. A learned potential proposed the structures, r²SCAN+rVV10 converged them, and any other method is a single point on those. This sort missed our check against the temperatures at which chlorosilanes begin to exchange Cl for F on fluoride powders, which tests only an order. Over 14 cases, the path's highest point over the free reagent in r²SCAN+rVV10 put 16 of 22 like pairs (73%) in the measured order, where the mark was 75% and chance gives 50%. No other reagent or sort of surface was tested. Si(CH₃)₄, which doesn't react, lay above SiCl₄ on 5 of the 5 fluorides that have both values, where the mark was 5 of 6. No single step's measured barrier was found. RPBE has no dispersion term, so can put a state that dispersion binds, as it does a large adsorbed molecule, far too high. The methods' agreement is therefore also counted without it. A search with twice the effort and another seed led DFT to a highest saddle or a product over 0.1 eV lower in 8 of 28 repeated cases (by up to 1.19 eV), and to another sort of outcome in 3. On bare oxides alone, it found a lower one in 4 of 7. "], "members": [{"member": "Al", "note": "F* + AlCl₃ → Cl* + AlFCl₂. Al goes to a bridging F of the same In atom. The Al–F bond is already made at the path's start, and its forming may have a barrier. In r²SCAN+rVV10 this path's own products lie 0.5 eV above the saddle. No path was converged up to one of its minima, so a higher saddle may lie there. In r²SCAN+rVV10 it is the leaving molecule's desorption (with any later settling of the surface), after the exchange, from the most strongly bound state that was found, into which no path was calculated. Along the path alone it's 2.80 eV. Its own record lists a doubt.", "r²SCAN+rVV10": 3.0, "HSE06-D3(BJ)": 3.06, "rev-vdW-DF2": 2.47, "RPBE": 1.55, "ωB97M-V": 2.96}, {"member": "B", "note": "F* + BCl₃ → Cl* + BFCl₂. B goes to a bridging F of the same In atom. No path was converged up to one of its minima, so a higher saddle may lie there. In r²SCAN+rVV10 another proposed path, which wasn't followed, has a saddle 1.1 eV lower. In r²SCAN+rVV10 it is the leaving molecule's desorption (with any later settling of the surface), after the exchange, from the most strongly bound state that a separate search found, into which no path was calculated. Along the path alone it's 1.89 eV. Its own record lists a doubt.", "r²SCAN+rVV10": 2.03, "HSE06-D3(BJ)": 2.05, "rev-vdW-DF2": 1.68, "RPBE": 1.5, "ωB97M-V": 2.07}, {"member": "Ga", "note": "F* + GaCl₃ → Cl* + GaFCl₂. Ga goes to a bridging F that isn't bonded to that In atom. The Ga–F bond is already made at the path's start, and its forming may have a barrier. In r²SCAN+rVV10 this path's own products lie 0.9 eV above the saddle. In r²SCAN+rVV10 it is the leaving molecule's desorption (with any later settling of the surface), after the exchange, from the most strongly bound state that a separate search found, into which no path was calculated. Along the path alone it's 2.35 eV. Its own record lists a doubt.", "r²SCAN+rVV10": 2.51, "HSE06-D3(BJ)": 2.53, "rev-vdW-DF2": 1.95, "RPBE": 1.54, "ωB97M-V": 2.47}], "agreement": {"margin": 0.03, "all methods but RPBE": {"on_each_member's_sign": {"agree": 3, "disagree": 0}, "on_each_pair's_order": {"agree": 3, "disagree": 0}}, "all methods": {"on_each_member's_sign": {"agree": 3, "disagree": 0}, "on_each_pair's_order": {"agree": 2, "disagree": 0, "too_close_to_tell": 1}}, "HSE06-D3(BJ) against r²SCAN+rVV10": {"on_each_member's_sign": {"agree": 3, "disagree": 0}, "on_each_pair's_order": {"agree": 3, "disagree": 0}, "mean_difference": 0.0333, "mean_absolute_difference_as_percent_of_the_mean_size": 1.3, "mean_absolute_difference_in_changes_between_members_as_percent_of_their_mean_size": 4.1}, "rev-vdW-DF2 against r²SCAN+rVV10": {"on_each_member's_sign": {"agree": 3, "disagree": 0}, "on_each_pair's_order": {"agree": 3, "disagree": 0}, "mean_difference": -0.48, "mean_absolute_difference_as_percent_of_the_mean_size": 19.1, "mean_absolute_difference_in_changes_between_members_as_percent_of_their_mean_size": 21.6}, "ωB97M-V against r²SCAN+rVV10": {"on_each_member's_sign": {"agree": 3, "disagree": 0}, "on_each_pair's_order": {"agree": 3, "disagree": 0}, "mean_difference": -0.0133, "mean_absolute_difference_as_percent_of_the_mean_size": 1.6, "mean_absolute_difference_in_changes_between_members_as_percent_of_their_mean_size": 8.2}, "RPBE against r²SCAN+rVV10": {"on_each_member's_sign": {"agree": 3, "disagree": 0}, "on_each_pair's_order": {"agree": 2, "disagree": 0, "too_close_to_tell": 1}, "mean_difference": -0.983, "mean_absolute_difference_as_percent_of_the_mean_size": 39.1, "mean_absolute_difference_in_changes_between_members_as_percent_of_their_mean_size": 94.8}}}, {"quantity": "the saddle's energy from the gas, in eV", "methods_and_checks": ["A model of a step in thermal atomic layer etching. Materials and reagents are varied systematically, so this pair needn't be a known or workable etch. A star marks what is bound to the surface. Each gas is the one written molecule, though some would condense or form dimers, as those of Al and Ga do strongly. Plane-wave PAW DFT on slabs in the DFT code, with no zero-point terms. A learned potential proposed the structures, r²SCAN+rVV10 converged them, and any other method is a single point on those. This sort missed our check against the temperatures at which chlorosilanes begin to exchange Cl for F on fluoride powders, which tests only an order. Over 14 cases, the path's highest point over the free reagent in r²SCAN+rVV10 put 16 of 22 like pairs (73%) in the measured order, where the mark was 75% and chance gives 50%. No other reagent or sort of surface was tested. Si(CH₃)₄, which doesn't react, lay above SiCl₄ on 5 of the 5 fluorides that have both values, where the mark was 5 of 6. No single step's measured barrier was found. RPBE has no dispersion term, so can put a state that dispersion binds, as it does a large adsorbed molecule, far too high. The methods' agreement is therefore also counted without it. A search with twice the effort and another seed led DFT to a highest saddle or a product over 0.1 eV lower in 8 of 28 repeated cases (by up to 1.19 eV), and to another sort of outcome in 3. On bare oxides alone, it found a lower one in 4 of 7. "], "members": [{"member": "Al", "note": "F* + AlCl₃ → Cl* + AlFCl₂. Al goes to a bridging F of the same In atom. The Al–F bond is already made at the path's start, and its forming may have a barrier. In r²SCAN+rVV10 this path's own products lie 0.5 eV above the saddle. No path was converged up to one of its minima, so a higher saddle may lie there. Its own record lists a doubt. Its saddle is very loose, or another motion's.", "r²SCAN+rVV10": -1.16, "HSE06-D3(BJ)": -1.31, "rev-vdW-DF2": -0.88, "RPBE": 0.01, "ωB97M-V": -1.15}, {"member": "B", "note": "F* + BCl₃ → Cl* + BFCl₂. B goes to a bridging F of the same In atom. No path was converged up to one of its minima, so a higher saddle may lie there. In r²SCAN+rVV10 another proposed path, which wasn't followed, has a saddle 1.1 eV lower. Its own record lists a doubt.", "r²SCAN+rVV10": -0.37, "HSE06-D3(BJ)": -0.43, "rev-vdW-DF2": -0.11, "RPBE": 0.91, "ωB97M-V": -0.41}, {"member": "Ga", "note": "F* + GaCl₃ → Cl* + GaFCl₂. Ga goes to a bridging F that isn't bonded to that In atom. The Ga–F bond is already made at the path's start, and its forming may have a barrier. In r²SCAN+rVV10 this path's own products lie 0.9 eV above the saddle. Its own record lists a doubt.", "r²SCAN+rVV10": -0.91, "HSE06-D3(BJ)": -1.06, "rev-vdW-DF2": -0.39, "RPBE": 0.82, "ωB97M-V": -0.89}], "agreement": {"margin": 0.03, "all methods but RPBE": {"on_each_member's_sign": {"agree": 3, "disagree": 0}, "on_each_pair's_order": {"agree": 3, "disagree": 0}}, "all methods": {"on_each_member's_sign": {"agree": 0, "disagree": 2, "too_close_to_tell": 1}, "on_each_pair's_order": {"agree": 3, "disagree": 0}}, "HSE06-D3(BJ) against r²SCAN+rVV10": {"on_each_member's_sign": {"agree": 3, "disagree": 0}, "on_each_pair's_order": {"agree": 3, "disagree": 0}, "mean_difference": -0.12, "mean_absolute_difference_as_percent_of_the_mean_size": 14.8, "mean_absolute_difference_in_changes_between_members_as_percent_of_their_mean_size": 11.4}, "rev-vdW-DF2 against r²SCAN+rVV10": {"on_each_member's_sign": {"agree": 3, "disagree": 0}, "on_each_pair's_order": {"agree": 3, "disagree": 0}, "mean_difference": 0.353, "mean_absolute_difference_as_percent_of_the_mean_size": 43.4, "mean_absolute_difference_in_changes_between_members_as_percent_of_their_mean_size": 32.9}, "ωB97M-V against r²SCAN+rVV10": {"on_each_member's_sign": {"agree": 3, "disagree": 0}, "on_each_pair's_order": {"agree": 3, "disagree": 0}, "mean_difference": -0.00333, "mean_absolute_difference_as_percent_of_the_mean_size": 2.9, "mean_absolute_difference_in_changes_between_members_as_percent_of_their_mean_size": 7.6}, "RPBE against r²SCAN+rVV10": {"on_each_member's_sign": {"agree": 0, "disagree": 2, "too_close_to_tell": 1}, "on_each_pair's_order": {"agree": 3, "disagree": 0}, "mean_difference": 1.39, "mean_absolute_difference_as_percent_of_the_mean_size": 171.3, "mean_absolute_difference_in_changes_between_members_as_percent_of_their_mean_size": 70.9}}}, {"quantity": "the adsorption energy, in eV", "methods_and_checks": ["A model of a step in thermal atomic layer etching. Materials and reagents are varied systematically, so this pair needn't be a known or workable etch. A star marks what is bound to the surface. Each gas is the one written molecule, though some would condense or form dimers, as those of Al and Ga do strongly. Plane-wave PAW DFT on slabs in the DFT code, with no zero-point terms. A learned potential proposed the structures, r²SCAN+rVV10 converged them, and any other method is a single point on those. This sort missed our check against the temperatures at which chlorosilanes begin to exchange Cl for F on fluoride powders, which tests only an order. Over 14 cases, the path's highest point over the free reagent in r²SCAN+rVV10 put 16 of 22 like pairs (73%) in the measured order, where the mark was 75% and chance gives 50%. No other reagent or sort of surface was tested. Si(CH₃)₄, which doesn't react, lay above SiCl₄ on 5 of the 5 fluorides that have both values, where the mark was 5 of 6. No single step's measured barrier was found. RPBE has no dispersion term, so can put a state that dispersion binds, as it does a large adsorbed molecule, far too high. The methods' agreement is therefore also counted without it. A search with twice the effort and another seed led DFT to a highest saddle or a product over 0.1 eV lower in 8 of 28 repeated cases (by up to 1.19 eV), and to another sort of outcome in 3. On bare oxides alone, it found a lower one in 4 of 7. "], "members": [{"member": "Al", "note": "F* + AlCl₃ → Cl* + AlFCl₂. The gas is bound as an adduct, by its Al to the surface's F. Its own record lists a doubt.", "r²SCAN+rVV10": -2.84, "HSE06-D3(BJ)": -2.96, "rev-vdW-DF2": -2.38, "RPBE": -1.39, "ωB97M-V": -2.81}, {"member": "B", "note": "F* + BCl₃ → Cl* + BFCl₂. The gas is bound as an adduct, by its B to the surface's O. Its own record lists a doubt.", "r²SCAN+rVV10": -2.25, "HSE06-D3(BJ)": -2.33, "rev-vdW-DF2": -1.79, "RPBE": -0.59, "ωB97M-V": -2.29}, {"member": "Ga", "note": "F* + GaCl₃ → Cl* + GaFCl₂. The gas is bound as an adduct, by its Ga to the surface's F. Its own record lists a doubt.", "HSE06-D3(BJ)": -2.28, "rev-vdW-DF2": -1.72, "RPBE": -0.73, "ωB97M-V": -2.16}]}, {"quantity": "the reaction energy, in eV", "methods_and_checks": ["A model of a step in thermal atomic layer etching. Materials and reagents are varied systematically, so this pair needn't be a known or workable etch. A star marks what is bound to the surface. Each gas is the one written molecule, though some would condense or form dimers, as those of Al and Ga do strongly. Plane-wave PAW DFT on slabs in the DFT code, with no zero-point terms. A learned potential proposed the structures, r²SCAN+rVV10 converged them, and any other method is a single point on those. This sort missed our check against the temperatures at which chlorosilanes begin to exchange Cl for F on fluoride powders, which tests only an order. Over 14 cases, the path's highest point over the free reagent in r²SCAN+rVV10 put 16 of 22 like pairs (73%) in the measured order, where the mark was 75% and chance gives 50%. No other reagent or sort of surface was tested. Si(CH₃)₄, which doesn't react, lay above SiCl₄ on 5 of the 5 fluorides that have both values, where the mark was 5 of 6. No single step's measured barrier was found. RPBE has no dispersion term, so can put a state that dispersion binds, as it does a large adsorbed molecule, far too high. The methods' agreement is therefore also counted without it. A search with twice the effort and another seed led DFT to a highest saddle or a product over 0.1 eV lower in 8 of 28 repeated cases (by up to 1.19 eV), and to another sort of outcome in 3. On bare oxides alone, it found a lower one in 4 of 7. "], "members": [{"member": "Al", "note": "F* + AlCl₃ → Cl* + AlFCl₂. Its own record lists a doubt. ", "r²SCAN+rVV10": -0.62, "HSE06-D3(BJ)": -0.73, "rev-vdW-DF2": -0.61, "RPBE": -0.4, "ωB97M-V": -0.65}, {"member": "B", "note": "F* + BCl₃ → Cl* + BFCl₂. Its own record lists a doubt. ", "r²SCAN+rVV10": -0.99, "HSE06-D3(BJ)": -1.11, "rev-vdW-DF2": -0.92, "RPBE": -0.72, "ωB97M-V": -1.04}, {"member": "Ga", "note": "F* + GaCl₃ → Cl* + GaFCl₂. Its own record lists a doubt. ", "r²SCAN+rVV10": -0.04, "HSE06-D3(BJ)": -0.15, "rev-vdW-DF2": -0.02, "RPBE": 0.15, "ωB97M-V": -0.06}], "agreement": {"margin": 0.03, "all methods but RPBE": {"on_each_member's_sign": {"agree": 2, "disagree": 0, "too_close_to_tell": 1}, "on_each_pair's_order": {"agree": 3, "disagree": 0}}, "all methods": {"on_each_member's_sign": {"agree": 2, "disagree": 1}, "on_each_pair's_order": {"agree": 3, "disagree": 0}}, "HSE06-D3(BJ) against r²SCAN+rVV10": {"on_each_member's_sign": {"agree": 3, "disagree": 0}, "on_each_pair's_order": {"agree": 3, "disagree": 0}, "mean_difference": -0.113, "mean_absolute_difference_as_percent_of_the_mean_size": 20.6, "mean_absolute_difference_in_changes_between_members_as_percent_of_their_mean_size": 1.1}, "rev-vdW-DF2 against r²SCAN+rVV10": {"on_each_member's_sign": {"agree": 2, "disagree": 0, "too_close_to_tell": 1}, "on_each_pair's_order": {"agree": 3, "disagree": 0}, "mean_difference": 0.0333, "mean_absolute_difference_as_percent_of_the_mean_size": 6.1, "mean_absolute_difference_in_changes_between_members_as_percent_of_their_mean_size": 6.3}, "ωB97M-V against r²SCAN+rVV10": {"on_each_member's_sign": {"agree": 3, "disagree": 0}, "on_each_pair's_order": {"agree": 3, "disagree": 0}, "mean_difference": -0.0333, "mean_absolute_difference_as_percent_of_the_mean_size": 6.1, "mean_absolute_difference_in_changes_between_members_as_percent_of_their_mean_size": 3.2}, "RPBE against r²SCAN+rVV10": {"on_each_member's_sign": {"agree": 2, "disagree": 1}, "on_each_pair's_order": {"agree": 3, "disagree": 0}, "mean_difference": 0.227, "mean_absolute_difference_as_percent_of_the_mean_size": 41.2, "mean_absolute_difference_in_changes_between_members_as_percent_of_their_mean_size": 8.4}}}]}